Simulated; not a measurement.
{"formula": "ZrTi3In2N2", "space_group": "P3m1", "property": "electric field gradients and quadrupole couplings", "method": {"name": "r²SCAN", "program": "dft", "known_error": "In our tests on 74 crystals, 83 quadrupole couplings of various elements lay typically 10% from the measured ones, and within 25% four times in five, though small ones can be far off."}, "notes": ["The gradients are for atoms at rest. Vzz is the tensor's principal value of largest size. A coupling is the size of eQVzz/h, for the isotope's tabulated quadrupole moment Q (Stone, IAEA, INDC(NDS)-0833, 2021). A site's number counts its element's sites in the structure's order.", "Spin–orbit coupling is left out, which can move the gradients at and beside In. In our tests it moved some heavy elements' by next to nothing, and Bi's in Bi₂Se₃ by over half."], "structure": {"cell": {"a": 3.129, "c": 14.26}, "sites": [["Zr", "1a", 0, 0, 0], ["Ti", "1a", 0, 0, 0.3456], ["Ti", "1b", "1/3", "2/3", 0.4963], ["Ti", "1b", "1/3", "2/3", 0.8295], ["In", "1a", 0, 0, 0.663], ["In", "1b", "1/3", "2/3", 0.1788], ["N", "1c", "2/3", "1/3", 0.4208], ["N", "1c", "2/3", "1/3", 0.9025]], "relaxed_in": "r²SCAN", "starting_structure": "a calculated one, made by putting other elements into a structure from the Materials Project or the Crystallography Open Database and relaxing it with the learned potential PET-OMat"}, "values": {"sites": {"Zr": {"Vzz_1e21_V_per_m2": 3.27, "asymmetry": 0.0, "isotope": "91Zr", "quadrupole_coupling_size_MHz": 13.9, "highest_NQR_line_MHz": 4.18}, "Ti1": {"Vzz_1e21_V_per_m2": 1.72, "asymmetry": 0.0, "isotope": "49Ti", "quadrupole_coupling_size_MHz": 10.3, "highest_NQR_line_MHz": 2.21}, "Ti2": {"Vzz_1e21_V_per_m2": 1.97, "asymmetry": 0.0, "isotope": "49Ti", "quadrupole_coupling_size_MHz": 11.7, "highest_NQR_line_MHz": 2.52}, "Ti3": {"Vzz_1e21_V_per_m2": 0.85, "asymmetry": 0.0, "isotope": "49Ti", "quadrupole_coupling_size_MHz": 5.1, "highest_NQR_line_MHz": 1.09}, "In1": {"Vzz_1e21_V_per_m2": -23.2, "asymmetry": 0.0, "Vzz_axis": "along c", "isotope": "115In", "quadrupole_coupling_size_MHz": 434, "highest_NQR_line_MHz": 72.3}, "In2": {"Vzz_1e21_V_per_m2": -23.1, "asymmetry": 0.0, "Vzz_axis": "along c", "isotope": "115In", "quadrupole_coupling_size_MHz": 431, "highest_NQR_line_MHz": 71.8}, "N1": {"Vzz_1e21_V_per_m2": -0.35, "asymmetry": 0.0, "isotope": "14N", "quadrupole_coupling_size_MHz": 0.174, "highest_NQR_line_MHz": 0.13}, "N2": {"Vzz_1e21_V_per_m2": 0.16, "asymmetry": 0.0, "isotope": "14N", "quadrupole_coupling_size_MHz": 0.081, "highest_NQR_line_MHz": 0.061}}}, "ground_state": {"method": "r²SCAN", "program": "dft", "energy_above_hull_meV_per_atom": 20, "magnetic_order": "none"}, "notes_on_the_results": {"notes": ["By Löwdin's projections, In1's p orbital along the axis of Vzz holds 1.09 electrons, and the two across it 0.67 each on average; In2's p orbital along the axis of Vzz holds 1.06 electrons, and the two across it 0.65 each on average. These counts move charge from anions to cations, so they compare only between sites with like neighbours, and to about 0.03 electron. In our tests such counts followed large changes of a gradient, but not always those of about 10%.", "At Zr, Ti1, Ti2, Ti3, N1 and N2, a coarser mesh of k-points may change the gradient by up to a quarter, or by 0.04 × 10²¹ V/m² where it is small."]}, "run_times": {"this_property": ["r²SCAN single point with electric field gradients, 2 runs (8 atoms): 17 s (2,000 k-points) and 31 s (3,528 k-points) on 16 vCPUs (AMD EPYC).", "r²SCAN single point (8 atoms, 972 k-points): 33 s on 4 vCPUs (AMD EPYC).", "Together these used 15 vCPU-minutes."]}}